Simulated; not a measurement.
{"film": "amorphous Ga–Zn oxide (Ga:Zn = 1:2)", "defect": "an oxygen vacancy", "method": "Plane-wave PAW DFT in VASP 6.6.1, with the potentials In_d, Ga_d_GW, Zn, O and H, at 450 eV, in a periodic amorphous cell of about 72 metal atoms, made self-consistent at the one k-point (¼, ¼, ¼). Each run begins with a rough one in PBEsol, which in a charged cell gives a BRMIX warning, as it starts from neutral atoms. Every run is a single point at a structure that r²SCAN relaxed in our DFT code, in a cell that a learned potential had quenched. A defect's structure is a minimum from a search about one site. It needn't be the lowest there, nor its charge the stable one. The cell has one defect for about 100 O, and a uniform background cancels any charge. Its O are matched to the perfect film's by the least movement, which also names any vacant site, and a distance from the defect is from the nearest of that site and its H. r²SCAN and LAK are meta-GGAs, and HSE06 is a screened hybrid. A quadrupole coupling, as NMR sees it, is C_Q = eQV_zz/h, where V_zz is the largest principal value in size of the electric field gradient at the nucleus, with the atoms at rest and no spin. η is that tensor's asymmetry, from 0 to 1, and near 1 the sign of C_Q means little. Q is 2.85783 for ²H, −25.58 for ¹⁷O, 772 for ¹¹⁵In, 107 for ⁷¹Ga and 122 for ⁶⁷Zn, in mb (Pyykkö, Mol. Phys. 116, 1328, 2018), the last good to 8%. The cores are frozen, so their polarisation is left out. The atoms described are any H, any hydroxyl's O, the nearest metal to any H on metal and, where electrons are trapped, the nearby metal or pair of metals whose spheres gain most s electrons in r²SCAN. Beside an H, those must also match the metals that hold the electrons in our DFT code. If that leaves no O or no metal, the most changed one is added, which is that within 4 Å whose 1s level the defect moves most, up or down. In, Ga and Zn count as bonded to O within 2.65, 2.35 and 2.5 Å, and to H within 2.45, 2.2 and 2.25, and H to O within 1.3.", "film's_making": "The film is modelled by 7 cubic, periodic and stoichiometric cells of 156 atoms, with no surface and no hydrogen of their own. A learned potential cooled each from a melt, at 30 K/ps from 1,900 to 700 K, at no pressure. Most compositions were cooled more slowly, but those like this one then tend to crystallise. 1 more of this film's cells was dropped for beginning to crystallise. r²SCAN relaxed the cells to zero pressure, though a cube keeps a shear stress of about 1 GPa, and aged them: it put a vacancy (neutral, and +2) or a proton at each O, or a hydride beside each metal atom, relaxed, undid that and relaxed again, and kept any form that was over 0.04 eV lower with no O–O or metal–metal bond. A wider search can still find lower ones. A sputtered or ALD film isn't made so, and its structure may differ.", "known_errors": "Against PySCF's r²SCAN with all electrons in 11 small molecules, the gradients at In, Ga and Zn were on average 10 to 12% too small with the usual potentials, and 2 to 4% with semicore ones, which free the next s and p shells. With either they were about 4% too small at O, and 3% too large at H. In four cells of amorphous InGaZnO₄, semicore potentials raised In's by 10%, Ga's by 9% and Zn's by 4%. No value here is corrected for that. In five defects' cells with the usual potentials, a cutoff of 600 eV or four k-points moved an element's in r²SCAN by under 1% on average. No larger cell was tried, and no second code has repeated a film.", "lab_check": "Against seven measured couplings of Zn, Ga and O in crystalline oxides and hydroxides, r²SCAN's median miss was 20%, which misses our bar of 15%, LAK's 20% and HSE06's 18%. r²SCAN's were 20 to 26% too small at three Ga, 43% at the one Zn, and up to 17% too large at three O. With semicore potentials, which we tried afterwards, its median miss was 18%. We found none at In or H, or in a film.", "series": "Quadrupole couplings: oxygen vacancies in amorphous Ga–Zn oxide (Ga:Zn = 1:2)", "cell": {"name": "cell 5, site 113", "atoms_with_no_defect": "Ga24 Zn48 O84", "side_Å": 12.67, "film's_density_g/cm³": 5.14}, "charge": "+2", "metals_about_the_vacant_site_in_the_perfect_film": "GaZn2", "atoms_within_4_Å_of_the_defect_or_described_below,_by_their_numbers_in_this_cell,_xyz_in_Å": "the vacant site: 0.00 0.00 0.00; Zn 31: 1.16 -1.77 -0.89; O 141: -2.35 -0.30 0.92; Zn 56: -2.19 -0.92 -0.94; O 105: -0.55 2.28 -1.28; O 82: -0.75 -2.12 -1.48; O 75: 1.19 0.19 2.59; Ga 14: 1.24 1.93 1.77; O 150: 0.85 -2.72 0.73; O 72: 2.44 -0.61 -1.57; Zn 27: 1.09 -1.75 2.33; Zn 64: 2.70 1.20 -1.08; O 133: -0.55 2.56 1.77; O 128: 1.99 2.52 0.22; Zn 28: -2.17 1.45 2.04; Ga 22: -1.04 1.60 -2.85; O 113: -2.51 0.43 -2.43; Ga 2: -2.29 -1.55 2.32; Zn 36: -0.87 -3.52 0.10; Zn 32: -1.32 3.52 -0.01; O 137: -0.70 -2.05 3.21; Zn 44: 1.05 3.46 -1.42; O 153: 0.11 0.60 -3.88", "nuclei": [{"nucleus": "¹⁷O of atom 82", "is": "the most changed O within 4 Å", "neighbours_(and_how_many_O_each_metal_has)": "Ga at 1.87 Å (4 O), Zn at 1.96 Å (4 O), Zn at 2.03 Å (4 O), Zn at 2.12 Å (4 O)", "from_the_defect_Å": 2.69, "in_the_perfect_film": "Ga at 1.84 Å (4 O), Zn at 2.05 Å (4 O), Zn at 2.05 Å (4 O), Zn at 2.09 Å (4 O)", "moved_from_there_Å": 0.1, "in_the_perfect_film_in_r²SCAN": {"C_Q_MHz": -2.82, "η": 0.29}, "C_Q_MHz": {"r²SCAN": 2.66, "LAK": 2.51, "HSE06": 2.76}, "η": {"r²SCAN": 0.81, "LAK": 0.81, "HSE06": 0.83}}, {"nucleus": "⁶⁷Zn of atom 31", "is": "the most changed metal within 4 Å", "neighbours": "O at 1.85, 1.90, 2.03 and 2.31 Å; nearest metal Zn at 2.82 Å", "from_the_defect_Å": 2.3, "in_the_perfect_film": "O at 1.89, 1.91, 1.95 and 2.09 Å; nearest metal Zn at 2.84 Å", "moved_from_there_Å": 0.39, "in_the_perfect_film_in_r²SCAN": {"C_Q_MHz": 24.9, "η": 0.57}, "C_Q_MHz": {"r²SCAN": 38.8, "LAK": 39.4, "HSE06": -40.2}, "η": {"r²SCAN": 0.98, "LAK": 0.96, "HSE06": 0.97}}], "other_atoms_within_4_Å": {"columns": "the atom (and its neighbours), its distance from the defect in Å, C_Q in MHz in the perfect film in r²SCAN, the same here in r²SCAN, LAK and HSE06, and η here in r²SCAN", "rows": ["O 141 (GaZn3) 2.54 -3.63 -3.18 -3.03 -3.33 0.35", "Zn 56 (4 O) 2.56 18.6 17.4 17.8 17.7 0.61", "O 105 (GaZn2) 2.67 -4.89 -4.49 -4.22 -4.65 0.66", "O 75 (Ga2Zn) 2.85 4.19 4.26 3.98 4.44 0.58", "Ga 14 (4 O) 2.90 -10.6 26.9 26.9 27.8 0.34", "O 150 (Zn4) 2.94 -1.29 1.33 1.28 1.39 0.83", "O 72 (GaZn3) 2.96 -1.04 -1.82 -1.63 -1.91 0.87", "Zn 27 (4 O) 3.11 -17.6 17.1 17.3 17.5 0.96", "Zn 64 (4 O) 3.15 20.8 22.3 22.7 22.7 0.88", "O 133 (GaZn3) 3.16 1.88 -3.35 -3.18 -3.50 0.63", "O 128 (GaZn3) 3.22 -2.69 -3.38 -3.19 -3.52 0.72", "Zn 28 (4 O) 3.31 25.5 19.1 19.5 19.6 0.28", "Ga 22 (4 O) 3.43 -21.1 -20.5 -20.6 -21.5 0.98", "O 113 (Ga2Zn2) 3.52 2.46 1.64 1.57 1.72 0.66", "Ga 2 (5 O) 3.61 15.4 17.8 18.2 18.3 0.43", "Zn 36 (4 O) 3.63 -22.0 -27.3 -27.5 -28.5 0.93", "Zn 32 (4 O) 3.76 -28.2 -23.7 -24.0 -24.7 0.62", "O 137 (GaZn3) 3.87 -3.25 3.27 3.15 3.34 0.94", "Zn 44 (4 O) 3.89 -23.3 -24.1 -24.5 -25.4 0.41", "O 153 (GaZn2) 3.93 4.09 4.08 3.78 4.24 0.56"]}, "run_times": ["r²SCAN ground state, with core levels and field gradients, in VASP, 2 runs (155 to 156 atoms): 471 to 606 s each on 16 vCPUs (AMD EPYC, Intel Xeon).", "LAK ground state, with core levels and field gradients, in VASP (155 atoms): 696 s on 16 vCPUs (AMD EPYC).", "HSE06 ground state, with core levels and field gradients, in VASP (155 atoms): 3,102 s on 16 vCPUs (Intel Xeon)."]}